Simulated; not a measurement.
{"material": "amorphous Hf₈₂Zr₁₈ oxide", "family": "optical oxide films and glasses", "design": {"base": "Hf", "second": "Zr", "second_percent": 18, "third": null, "third_percent": 0, "fourth": null, "fourth_percent": 0}, "nominal_atomic_percent": {"Hf": 27.33, "O": 66.67, "Zr": 6.0}, "method": "One cell of this glass, which learned potentials quenched from the melt and DFT then relaxed. One cell's values scatter about the glass's. Springs kept the hot anions from pairing. So fast a quench leaves more disorder than a real glass has, and the composition may really crystallise or unmix. VASP then calculated the cells in r²SCAN+rVV10 at one k-point, without spin. A cell counts as relaxed if no force is over 0.15 eV/Å. A learned potential proposes how the ions follow a strain or a field, and directions in which it slides are pinned. That can leave one cell's modulus a fifth too high. The moduli are Voigt's averages, an upper bound. Neighbours are counted within 1.32 times the cation's usual distance to its three nearest anions, and their means are over the cations. The mean bond length averages each kind of bond's median. The formation energy is from the elements' crystals and molecules, whose runs had their own cutoff and k-meshes, with no correction. The electrons' responses are plain r²SCAN's. The spectrum is of independent electrons on a finer mesh, with the empty bands raised by HSE06's shift. Tauc's line is fitted where α is 30,000 to 200,000 per cm, and no gap is given where it ends well below the cells' lowest transitions. The index is at 633 nm, from ε∞ in a finite field, with that spectrum's dispersion.", "check_against_measurements": {"summary": "Against measurements on dense films and bulk glasses of oxides and oxynitrides, this method's mean error, and its root-mean-square error in a change, were: density 1% low and 5% (45 cases); Young's modulus 18% low and 21% (29 cases); index 1% high and 3% (34 cases); dielectric constant κ 3% low and 37% (76 cases); Tauc gap 13% low and 23% (31 cases, and 1 with no value). Over amorphous materials of all sorts, they were 1% high and 2% for 50 bond lengths, and 1% high and 13% for 53 coordination numbers. No formation energy or thermal conductivity was compared.", "properties": {"density": {"bar": "met", "least_change_taken_as_resolved": "12%"}, "Young's modulus": {"bar": "missed, with an error in a change of 21% (23% among films), against a bar of 11% and 64% for predicting no change", "least_change_taken_as_resolved": "26%"}, "refractive index": {"bar": "missed, with an error in a change of 4.1% among films, against a bar of 3.5% and 19% for predicting no change", "least_change_taken_as_resolved": "7%"}, "dielectric constant κ": {"bar": "missed, with an error in a change of 37% (45% among films), against a bar of 15% and 90% for predicting no change", "least_change_taken_as_resolved": "57%"}, "Tauc gap": {"bar": "missed, with an error in a change of 23%, against a bar of 9% and 39% for predicting no change", "least_change_taken_as_resolved": "26%"}, "mean bond length": {"bar": "missed, with an error in a change of 2.7% among films, against a bar of 2% and 22% for predicting no change", "least_change_taken_as_resolved": "4%"}, "mean coordination number": {"bar": "missed, with an error in a change of 13% (15% among films), against a bar of 10% and 69% for predicting no change", "least_change_taken_as_resolved": "17%"}}}, "atoms_in_the_cell": {"Hf": 27, "O": 66, "Zr": 6}, "density_g_per_cm3": 8.896, "youngs_modulus_gpa": 158.533, "mean_coordination": 6.424, "mean_bond_length_angstrom": 2.11, "formation_energy_ev_per_atom": -3.734, "static_dielectric_constant": 21.233, "refractive_index": 2.13, "tauc_gap_ev": 5.332, "bulk_modulus_gpa": 157.299, "shear_modulus_gpa": 59.508, "electronic_dielectric_constant": 4.399, "hse06_gap_between_levels_at_gamma_ev": 5.088, "failures": [], "structure_from_the_learned_potential": {"cubic_cell_side_angstrom": 10.646, "positions_angstrom": {"Hf": [[4.07, 8.495, 5.737], [5.019, 4.311, 6.5], [6.206, 10.565, 1.152], [3.098, 1.851, 2.837], [7.01, 8.77, 4.257], [10.093, 9.215, 5.894], [2.88, 2.906, 8.684], [0.729, 1.033, 0.405], [0.513, 3.763, 2.32], [7.057, 9.128, 8.228], [6.199, 1.187, 5.995], [2.666, 0.589, 6.22], [2.943, 5.63, 3.328], [9.497, 1.174, 7.752], [1.632, 6.732, 0.164], [7.79, 6.239, 6.455], [8.157, 3.45, 1.076], [1.453, 6.644, 6.007], [5.968, 4.111, 3.593], [0.638, 9.316, 2.942], [9.476, 6.419, 3.643], [10.387, 4.236, 8.591], [3.843, 9.912, 9.172], [6.328, 1.973, 9.299], [7.601, 5.714, 9.49], [4.221, 6.55, 8.778], [6.296, 7.155, 1.58]], "O": [[0.359, 7.912, 4.563], [6.158, 8.318, 6.14], [10.328, 0.135, 9.402], [2.722, 7.989, 9.505], [9.961, 2.418, 1.277], [10.402, 2.812, 4.046], [1.898, 2.472, 1.332], [5.723, 6.307, 10.337], [9.443, 4.863, 2.381], [10.549, 2.714, 7.001], [8.288, 1.722, 6.015], [8.355, 2.156, 8.96], [3.328, 5.587, 10.399], [6.441, 0.383, 7.863], [3.351, 6.941, 6.927], [4.595, 6.056, 2.206], [5.392, 2.63, 4.894], [6.004, 5.741, 7.734], [0.994, 5.394, 4.404], [4.59, 10.631, 5.81], [2.079, 8.092, 1.936], [3.439, 1.032, 8.186], [6.708, 4.835, 1.747], [2.256, 3.641, 3.518], [3.729, 4.645, 8.048], [0.409, 7.942, 7.201], [5.178, 8.459, 8.626], [4.364, 2.841, 10.037], [2.848, 9.424, 7.345], [9.12, 4.553, 10.29], [0.771, 5.626, 9.478], [8.016, 7.026, 0.433], [2.06, 1.508, 4.56], [5.073, 8.455, 3.8], [2.025, 0.094, 2.162], [7.094, 1.681, 0.719], [1.009, 2.68, 9.442], [7.542, 9.654, 10.14], [7.355, 9.138, 2.103], [6.661, 4.957, 5.354], [5.802, 2.74, 7.449], [4.226, 4.862, 4.692], [0.646, 0.011, 6.895], [0.101, 8.149, 10.18], [4.552, 3.311, 2.264], [1.53, 5.436, 1.738], [2.113, 10.43, 10.095], [1.065, 4.93, 6.976], [10.032, 10.43, 4.236], [2.911, 7.157, 4.579], [7.611, 2.829, 3.149], [8.759, 9.92, 7.25], [8.544, 8.0, 5.346], [8.632, 4.977, 7.83], [7.147, 0.131, 4.388], [9.948, 7.925, 2.254], [4.662, 0.451, 2.409], [4.975, 8.757, 1.07], [6.651, 3.911, 10.082], [10.215, 10.322, 1.446], [9.3, 5.577, 5.39], [7.435, 6.885, 3.329], [5.208, 0.361, 10.129], [2.762, 2.737, 6.595], [8.017, 7.38, 8.267], [2.661, 9.62, 4.506]], "Zr": [[1.145, 3.451, 5.465], [3.619, 9.265, 2.579], [9.104, 8.787, 0.546], [8.817, 1.556, 4.141], [0.971, 9.285, 8.702], [4.88, 4.453, 0.552]]}}, "structure_relaxed_by_dft": {"cubic_cell_side_angstrom": 10.623, "positions_angstrom": {"Hf": [[4.075, 8.476, 5.74], [4.994, 4.301, 6.479], [6.189, 10.543, 1.143], [3.093, 1.844, 2.834], [7.007, 8.761, 4.234], [10.082, 9.191, 5.871], [2.866, 2.908, 8.667], [0.714, 1.032, 0.389], [0.511, 3.749, 2.312], [7.033, 9.104, 8.194], [6.193, 1.195, 5.978], [2.662, 0.586, 6.221], [2.932, 5.631, 3.316], [9.468, 1.163, 7.724], [1.616, 6.708, 0.165], [7.771, 6.231, 6.434], [8.142, 3.45, 1.075], [1.448, 6.624, 5.995], [5.963, 4.113, 3.587], [0.63, 9.296, 2.925], [9.461, 6.414, 3.626], [10.336, 4.202, 8.568], [3.826, 9.889, 9.17], [6.323, 1.978, 9.279], [7.577, 5.707, 9.461], [4.208, 6.536, 8.767], [6.28, 7.13, 1.574]], "O": [[0.368, 7.891, 4.542], [6.174, 8.304, 6.14], [10.285, 0.106, 9.383], [2.711, 7.963, 9.487], [9.924, 2.4, 1.28], [10.378, 2.813, 4.039], [1.892, 2.455, 1.325], [5.7, 6.293, 10.31], [9.41, 4.838, 2.382], [10.538, 2.692, 6.979], [8.28, 1.718, 5.994], [8.375, 2.188, 8.949], [3.312, 5.57, 10.395], [6.473, 0.401, 7.849], [3.341, 6.916, 6.911], [4.577, 6.058, 2.196], [5.368, 2.638, 4.891], [5.991, 5.736, 7.716], [1.004, 5.378, 4.394], [4.593, 10.606, 5.836], [2.07, 8.066, 1.93], [3.404, 1.031, 8.185], [6.686, 4.841, 1.74], [2.254, 3.637, 3.492], [3.731, 4.641, 8.048], [0.409, 7.915, 7.182], [5.157, 8.442, 8.601], [4.353, 2.826, 10.007], [2.845, 9.395, 7.341], [9.098, 4.559, 10.27], [0.771, 5.576, 9.467], [7.989, 7.016, 0.421], [2.053, 1.517, 4.56], [5.075, 8.445, 3.809], [2.026, 0.084, 2.178], [7.084, 1.674, 0.722], [0.987, 2.639, 9.424], [7.505, 9.633, 10.115], [7.344, 9.117, 2.099], [6.644, 4.952, 5.339], [5.794, 2.738, 7.433], [4.211, 4.866, 4.676], [0.648, 0.006, 6.883], [0.096, 8.106, 10.154], [4.54, 3.312, 2.263], [1.504, 5.432, 1.742], [2.095, 10.394, 10.095], [1.067, 4.91, 6.971], [10.019, 10.412, 4.224], [2.907, 7.161, 4.563], [7.585, 2.832, 3.142], [8.741, 9.884, 7.217], [8.538, 7.981, 5.307], [8.605, 4.966, 7.807], [7.127, 0.144, 4.367], [9.921, 7.902, 2.238], [4.65, 0.451, 2.406], [4.957, 8.745, 1.063], [6.638, 3.904, 10.067], [10.187, 10.3, 1.443], [9.305, 5.581, 5.385], [7.42, 6.862, 3.319], [5.198, 0.371, 10.098], [2.801, 2.747, 6.576], [8.012, 7.37, 8.241], [2.672, 9.613, 4.526]], "Zr": [[1.157, 3.442, 5.447], [3.61, 9.237, 2.585], [9.074, 8.775, 0.531], [8.809, 1.552, 4.111], [0.966, 9.244, 8.686], [4.861, 4.438, 0.55]]}}, "run_times": ["melt and quench on the learned potential PET-MAD-S 1.6 (with VASP's single points, to correct its pressure), 6 runs (99 to 102 atoms): 6,757 to 12,767 s each on 4 vCPUs (AMD EPYC).", "r²SCAN+rVV10 relaxation in VASP, 6 runs (99 to 102 atoms): 254 to 816 s each on 16 vCPUs (AMD EPYC, Intel Xeon).", "r²SCAN response to a field in VASP, 4 runs (99 atoms): 890 to 2,218 s each on 16 vCPUs (AMD EPYC, Intel Xeon).", "r²SCAN+rVV10 force constants in VASP, 4 runs (99 atoms): 516 to 883 s each on 16 vCPUs (AMD EPYC).", "r²SCAN+rVV10 elastic constants in VASP, 6 runs (99 to 102 atoms): 787 to 1,489 s each on 16 vCPUs (AMD EPYC, Intel Xeon).", "HSE06 levels in VASP, 4 runs (99 atoms): 215 to 330 s each on 16 vCPUs (AMD EPYC, Intel Xeon).", "r²SCAN optical spectrum in VASP, 4 runs (99 atoms): 540 to 811 s each on 16 vCPUs (AMD EPYC, Intel Xeon)."]}